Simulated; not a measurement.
{"formula": "Zn0.867Cr0.133Te", "space_group": "F-43m", "property": "random alloy", "of": {"alloy": "Zn1-xCrxTe", "x": 0.133}, "method": {"name": "r²SCAN+rVV10 on a special quasirandom cell of 60 atoms, at 0 K and without the entropy of mixing", "program": "The DFT code, and icet 4.0 for the arrangement", "known_error": "We have no test on such alloys, and in our tests on eight alloys of two metals, the mixing energy missed the measured or fitted one by 17 meV per atom on average, and by 48 in Cu–Au."}, "notes": ["The cell's spins were started in the ferromagnetic order that was found for CrTe. No other start was tried, so a lower state may exist, and a real alloy's spins may be disordered. The mixing energy is taken from each end member's own lowest state, which for ZnTe has no moments.", "In our tests on metals, r²SCAN made strong magnets' moments 14% too large on average, and gave moments to many that have no magnetic order, which can also shift a mixing energy.", "Without a U, r²SCAN's gap in a compound with moments on an open d shell can be several times too narrow, or missing.", "The cell holds only 4 Cr atoms, so it is a rough stand-in for a random alloy.", "The distances are means over each shared site's 4 nearest atoms.", "The formation energy is relative to hcp Zn, antiferromagnetic bcc Cr and trigonal Te."], "caution": "Some of these results are doubtful; see the notes after them.", "values": {"mixing_energy_meV_per_atom": 21.1, "interaction_parameter_eV_per_shared_site": 0.365, "formation_energy_eV_per_atom": -0.463, "net_spin_moment_μB_per_atom": 0.27, "mean_sizes_of_spin_moments_in_atomic_spheres_μB": {"Cr": 3.63}, "density_g_per_cm3": 5.6, "volume_Å3_per_atom": 28.36, "volume_above_vegards_law_percent": 0.0, "mean_nearest_neighbour_distances_Å": {"Zn–Te": 2.63, "Cr–Te": 2.69}}, "structure": {"cell": {"a": 6.099}, "sites": [[{"Zn": 0.867, "Cr": 0.133}, "4a", 0, 0, 0], ["Te", "4c", 0.25, 0.25, 0.25]], "relaxed_in": "r²SCAN+rVV10", "starting_structure": "one between the relaxed ZnTe and CrTe, both begun in the structure of ZnTe, which is a measured one from the Crystallography Open Database"}, "ground_state": {"method": "r²SCAN+rVV10", "program": "dft", "energy_above_hull_meV_per_atom": 53}, "notes_on_the_results": {"notes": ["The cell has no gap in r²SCAN+rVV10, so HSE06 wasn't run.", "By a learned potential, CrTe would distort in this structure and gain 4 meV per atom. Its energy and volume leave that out, while the alloy's cell was free to distort, so the mixing energy may be too low, and the departure from Vegard's law may be the distortion's.", "Among measured and predicted phases the hull is of ZnTe (F-43m), Cr3Te4 (C2/m) and Cr, and lies 32 meV per atom below the end members in this structure, from which the mixing energy is taken.", "The mixing energy takes the end members on the cell's own k-points, and would be 20.9 meV per atom with them on their usual meshes. In our tests on small cells of metals, the k-points left errors of up to 4 meV per atom in the mixing energy.", "The structure is the supercell's average, in ZnTe's symmetry, and the atoms lie up to 0.16 Å from its sites. A learned potential took the relaxation's first steps, and DFT finished it."]}, "run_times": {"this_property": ["The learned potential PET-MAD, first guess at the structure, which DFT may not use (2 atoms): 14 s on 4 vCPUs (Intel Xeon).", "r²SCAN+rVV10 single point, 3 runs (2 atoms): from 3 s (6×6×6 k-mesh, spin-polarised) to 3 s (5×5×5 k-mesh) on 4 vCPUs, summing to 9 s.", "r²SCAN+rVV10 relaxation (2 atoms, 6×6×6 k-mesh, 4 steps): 3 s on 4 vCPUs (AMD EPYC 9R45).", "r²SCAN+rVV10 single point with band energies, 2 runs (2 atoms, 6×6×6 k-mesh): 3 s (bands at 45 k-points) and 3 s (bands at 9 k-points) on 4 vCPUs (Intel Xeon 6975P-C).", "r²SCAN+rVV10+SOC single point with band energies, 2 runs (2 atoms, 5×5×5 k-mesh): 3 s (with a search for the band edges over many further k-points) and 4 s (bands at 8 k-points) on 4 vCPUs.", "The learned potential PET-OMat, first guess at the structure, which DFT may not use (2 atoms): 8 s on 4 vCPUs (AMD EPYC).", "r²SCAN+rVV10 single point, 7 runs: from 6 s (2 atoms, 6×6×6 k-mesh, spin-polarised) to 77 s (2 atoms, 1,920 k-points, spin-polarised) on 4 vCPUs (Intel Xeon), summing to 2.9 min.", "r²SCAN+rVV10 single point, 3 runs (spin-polarised): from 5 s (8 atoms, 256 k-points, light settings) to 4.2 min (60 atoms, 4×4×4 k-mesh) on 16 vCPUs, summing to 4.6 min.", "r²SCAN+rVV10 relaxation (2 atoms, 12×12×12 k-mesh, spin-polarised, 4 steps): 16 s on 4 vCPUs (Intel Xeon).", "r²SCAN+rVV10 relaxation, 6 runs (spin-polarised): from 3 s (2 atoms, 15×15×15 k-mesh, 3 steps) to 10 min (60 atoms, 3×3×3 k-mesh, 4 steps) on 16 vCPUs, summing to 12 min.", "r²SCAN+rVV10 single point with band energies, 3 runs (2 atoms, 15×15×15 k-mesh, spin-polarised): from 21 s (bands at 17 k-points) to 27 s (bands at 132 k-points) on 4 vCPUs (Intel Xeon), summing to 70 s.", "The learned potential PET-OMat, relaxations of the shaken end members, with the choice of their supercell (60 atoms): 2.0 min on 4 vCPUs (AMD EPYC).", "icet and the learned potential PET-OMat, search for a special quasirandom structure, and its relaxation to start DFT from (60 atoms): 21 s on 4 vCPUs (AMD EPYC).", "Together these used 4.8 vCPU-hours.", "Of these, the runs added for a random alloy's supercell (methods run: a learned potential, r²SCAN+rVV10) used 4.8 vCPU-hours.", "A calculation may also rest on runs that weren't added for it.", "Its runs, timed or not, include those on its pure end members."]}}